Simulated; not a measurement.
{"formula": "C10H2N4O8Pb3", "space_group": "C2/c", "property": "effective masses", "method": {"name": "r²SCAN+rVV10 without spin–orbit coupling or phonons, as the bare bands' conductivity masses, averaged over each edge's carriers at 300 K", "program": "The DFT code and BoltzTraP2 26.3.1"}, "notes": ["A carrier's mass is the harmonic mean over directions.", "The distance to the next band is the least at one k-point, among the states within 0.1 eV of the edge.", "Spin–orbit coupling on its heavy atoms can change the masses markedly.", "Coordinates of k are in the reciprocal axes of the conventional cell.", "The remaining notes are on the crystal's structure and ground state.", "The gap in r²SCAN+rVV10 is typically 20 to 30% too narrow, by our tests."], "caution": "Some of these results are doubtful; see the notes after them.", "structure": {"cell": {"a": 22.564, "b": 4.704, "c": 14.423, "beta": 114.59}, "sites": [["Pb", "4e", 0, 0.0485, 0.25], ["Pb", "8f", 0.1975, 0.1206, 0.5986], ["C", "8f", 0.0805, 0.4923, 0.1512], ["C", "8f", 0.1094, 0.4582, 0.8138], ["C", "8f", 0.1114, 0.4522, 0.4135], ["C", "8f", 0.1455, 0.2713, 0.7823], ["C", "8f", 0.1953, 0.0523, 0.8346], ["O", "8f", 0.071, 0.2605, 0.4118], ["O", "8f", 0.1537, 0.448, 0.9952], ["O", "8f", 0.203, 0.0517, 0.4179], ["O", "8f", 0.2293, 0.0282, 0.2867], ["N", "8f", 0.0687, 0.3958, 0.2291], ["N", "8f", 0.1266, 0.3083, 0.6796], ["H", "8f", 0.0558, 0.4158, 0.0738]], "relaxed_in": "r²SCAN+rVV10", "starting_structure": "a measured one from the Crystallography Open Database"}, "values": {"electron_mass_mₑ": 3.4, "electron_masses_by_direction_mₑ": {"at 19° from the normal to the bc plane": 1.9, "along b": 3.7, "at 19° from c": 11}, "electron_density_of_states_mass_mₑ": 3.4, "effective_density_of_conduction_states_at_300_K_per_cm3": 1.6e+20, "conduction_bottom_at": "zone-boundary point k = (1, 0, 0)", "distance_to_the_next_conduction_band_eV": 0.0, "hole_mass_mₑ": 6.7, "hole_masses_by_direction_mₑ": {"at 4° from c": 3.0, "along b": 15, "at 4° from the normal to the bc plane": 20}, "hole_density_of_states_mass_mₑ": 8.5, "effective_density_of_valence_states_at_300_K_per_cm3": 6.3e+20, "valence_top_at": "near k = (1, 0.39, 0)", "distance_to_the_next_valence_band_eV": 0.0}, "ground_state": {"method": "r²SCAN+rVV10", "program": "dft", "energy_above_hull_meV_per_atom": 138, "magnetic_order": "none"}, "notes_on_the_results": {"on_the_method": {"known_error": "We have no test on bands as narrow as its electrons' and holes', whose masses depend strongly on the functional, and whose real carriers often hop as small polarons."}}, "run_times": {"this_property": ["r²SCAN+rVV10 single point with band energies, 7 runs (54 atoms, 24 k-points): from 11 s (bands at 1 k-point) to 1.8 min (bands at 320 k-points) on 16 vCPUs (AMD EPYC), summing to 6.5 min.", "BoltzTraP2, band interpolation and Boltzmann transport (54 atoms, 14 bands, 512 irreducible k-points): 17 s on 4 vCPUs (Intel Xeon).", "Together these used 1.7 vCPU-hours."]}}